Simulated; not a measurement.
{"formula": "HfO2", "space_group": "P2_1/c", "property": "Bader charges", "method": {"name": "r²SCAN, with Bader's analysis of the density", "program": "our DFT code", "known_error": "In our tests on over 100 crystals, our DFT code's and VASP's mean charges of an element differed by 0.01 e in the median, and by about 0.3 e at most, in perchlorates, where our DFT code's match a calculation with all the electrons."}, "notes": ["A Bader charge is not an oxidation state: in a salt it's usually smaller, and in an alloy it also counts how the atoms share the space.", "Our own script averages the atoms' charges, and gives any maximum of the density on a bond between two like atoms of a non-metal or metalloid to those atoms.", "The values leave out spin–orbit coupling.", "The remaining notes are on the crystal's structure and ground state.", "The gap in r²SCAN is typically 20 to 30% too narrow, by our tests."], "values": {"mean_charges_e": {"Hf": 2.73, "O": -1.37}, "mean_basin_volumes_Å3": {"Hf": 9.8, "O": 12.4}}, "structure": {"cell": {"a": 5.114, "b": 5.181, "c": 5.296, "beta": 99.49}, "sites": [["Hf", "4e", 0.2238, 0.0419, 0.2919], ["O", "4e", 0.0521, 0.7424, 0.5214], ["O", "4e", 0.4302, 0.1665, 0.6558]], "relaxed_in": "r²SCAN", "starting_structure": "a measured one from the Crystallography Open Database"}, "ground_state": {"method": "r²SCAN", "program": "our DFT code", "energy_above_hull_meV_per_atom": 0, "magnetic_order": "none"}, "run_times": {"this_property": ["Our DFT code, r²SCAN single point with Bader charges (12 atoms, 280 k-points): 38 s on 4 vCPUs (Intel Xeon)."]}}